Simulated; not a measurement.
{"formula": "CaIn2Si2O8", "space_group": "P2_1/c", "property": "orbital make-up of the electronic states", "method": {"name": "r²SCAN, with Löwdin's projections of the states", "program": "our DFT code", "known_error": "In our tests on 61 crystals, our DFT code and VASP agreed within 0.05 eV on a centre and 1 point on a share nine times in ten, but another choice of orbitals often changes a share by 10 to 60% of itself, and typically moves a centre by 0.1 eV, or by 0.3 for an early metal's d and 0.7 for a metal's p."}, "notes": ["Our DFT code projects the states on free atoms' orbitals, made orthogonal by Löwdin's method, and our own script averages over energy, so counts and shares are approximate.", "A shell's centre is the mean energy of the middle 80% of its filled states, over all its element's atoms, and its marks are the means around their 10% and 90% points. Its count includes its share of the bonds, so a formally empty shell has one too.", "What a shell has below the lowest energy that is counted, as in the 2s bands of N, O and F, is left out, so its count can be short.", "Energies are from the valence-band top, and states are counted down to −12 eV, or −17 for In 5s. A shell may have gaps between its marks, so its centre is a mean and needn't be a level. Weight in a distant band can pull a mark far out, and the centre too.", "The shares of the highest filled and the lowest empty state are means over any states that are degenerate with them. Those within 0.3 eV can differ, since a flatter band nearby can outweigh that state.", "The empty d shell of Ca is projected on for the shares, and not for the counts.", "The d shell of Ca is wide enough to take in part of the neighbours' states, so its weight in the filled states can be too high.", "These states are calculated without spin–orbit coupling, which would split In 5p.", "The remaining notes are on the crystal's structure and ground state.", "The gap in r²SCAN is typically 20 to 30% too narrow, by our tests."], "caution": "Some of these results are doubtful; see the notes after them.", "structure": {"cell": {"a": 5.008, "b": 8.977, "c": 9.21, "beta": 114.87}, "sites": [["Ca", "2a", 0, 0, 0], ["In", "4e", 0.0616, 0.1099, 0.66], ["Si", "4e", 0.3578, 0.6722, 0.2427], ["O", "4e", 0.1861, 0.6698, 0.7136], ["O", "4e", 0.2564, 0.5516, 0.3426], ["O", "4e", 0.2606, 0.5823, 0.0714], ["O", "4e", 0.289, 0.1983, 0.1651]], "relaxed_in": "r²SCAN", "starting_structure": "a calculated one from the Open Quantum Materials Database"}, "values": {"filled_shells": {"In 5s": {"electrons_per_atom": 0.5, "centre_eV": -5.0, "lower_mark_eV": -6.3, "upper_mark_eV": -2.8}, "In 5p": {"electrons_per_atom": 0.7, "centre_eV": -3.11, "lower_mark_eV": -4.8, "upper_mark_eV": -1.4}, "Si 3p": {"electrons_per_atom": 0.9, "centre_eV": -3.48, "lower_mark_eV": -4.7, "upper_mark_eV": -1.9}, "O 2p": {"electrons_per_atom": 5.1, "centre_eV": -2.09, "lower_mark_eV": -4.8, "upper_mark_eV": -0.3}}, "shares_within_0.3_eV_of_the_valence_band_top_percent": {"O 2p": 97, "Ca 3d": 1, "the rest": 2}, "shares_within_0.3_eV_of_the_conduction_band_bottom_percent": {"In 5s": 38, "O 2p": 11, "In 5p": 2, "Ca 3d": 1, "Si 3p": 1, "the rest": 47}, "shares_of_the_highest_filled_state_percent": {"O 2p": 97, "the rest": 2}, "shares_of_the_lowest_empty_state_percent": {"In 5s": 38, "O 2p": 9, "Ca 3d": 1, "Si 3p": 1, "the rest": 52}}, "ground_state": {"method": "r²SCAN", "program": "our DFT code", "energy_above_hull_meV_per_atom": 83, "magnetic_order": "none"}, "notes_on_the_results": {"notes": ["The rest of the states lies in shells that aren't named, such as most elements' outer s, or in no orbital, as between the atoms. At the conduction-band bottom it is so large that the named shells are a poor description. Most metals' empty p shells aren't projected on, so their neighbours' counts and shares take in part of that weight.", "The remaining notes are on the crystal's structure and ground state.", "The crystal's relaxation began in space group P2_1 with 26 atoms in the primitive cell, and ended within 0.03 Å of the higher symmetry of space group P2_1/c."]}, "run_times": {"this_property": ["Our DFT code, r²SCAN single point with density of states, 2 runs (26 atoms, 45 k-points, 539-point k-mesh for the density of states): 61 to 76 s each on 16 vCPUs (Intel Xeon).", "Of these, the runs added for the analysis of the shells (methods run: r²SCAN) used 16 vCPU-minutes.", "Of these, the runs added for the analysis of the band edges (methods run: r²SCAN) used 20 vCPU-minutes.", "A calculation may also rest on runs that weren't added for it."]}}